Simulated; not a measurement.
{"formula": "C9H12O3", "space_group": "P-1", "property": "spin–orbit splittings at the band edges", "method": {"name": "r²SCAN with spin–orbit coupling", "program": "dft", "known_error": "In our tests on 11 semiconductors with no atom heavier than tellurium, r²SCAN's split-off energies were typically 5% under the measured ones (in Carrier and Wei, arXiv:cond-mat/0403409), while its gaps are usually too narrow, and its spin splittings have had only one test against measurement (Sakano et al., arXiv:1205.3005)."}, "notes": ["The bands, and so the gap, were made self-consistent with spin–orbit coupling, with no atom moved.", "The crystal has an inversion, which with time reversal keeps every level twofold, so no band's spins are split.", "Coordinates of k are in the reciprocal axes of the conventional cell.", "The remaining notes are on the crystal's structure and ground state.", "In a crystal of molecules, the gap in r²SCAN+rVV10 was typically 35 to 45% narrower than by G₀W₀ in our tests."], "values": {"r²SCAN_gap_without_the_coupling_eV": 3.86, "r²SCAN_gap_with_the_coupling_eV": 3.86, "valence_top_at": "zone-boundary point k = (0.5, 0.5, −0.5)", "conduction_bottom_at": "zone-boundary point k = (0.5, −0.5, 0)", "valence_spin_splitting_meV": 0, "valence_spin_splitting_coefficient_α_eV_Å": 0, "conduction_spin_splitting_meV": 0, "conduction_spin_splitting_coefficient_α_eV_Å": 0}, "structure": {"cell": {"a": 6.727, "b": 7.528, "c": 8.478, "alpha": 107.63, "beta": 99.35, "gamma": 96.89}, "sites": [["C", "2i", 0.0343, 0.1997, 0.2482], ["C", "2i", 0.1516, 0.7467, 1.0144], ["C", "2i", 0.157, 0.859, 0.8924], ["C", "2i", 0.2436, 0.8103, 0.6207], ["C", "2i", 0.3075, 0.6179, 0.9856], ["C", "2i", 0.3048, 0.6689, 0.4766], ["C", "2i", 0.2899, 1.011, 0.6167], ["C", "2i", 0.3243, 0.7994, 0.7965], ["C", "2i", 0.336, 0.6, 0.8066], ["H", "2i", 0.1699, 1.01, 0.9613], ["H", "2i", 0.2592, 0.4858, 1.008], ["H", "2i", 0.2092, 0.4958, 0.7151], ["H", "2i", 0.2333, 0.6804, 0.3557], ["H", "2i", 0.2206, 0.0184, 0.4937], ["H", "2i", 0.2609, 0.5244, 0.4749], ["H", "2i", 0.2308, 0.1098, 0.7137], ["H", "2i", 0.4494, 0.6932, 0.0786], ["H", "2i", 0.4712, 0.6991, 0.493], ["H", "2i", 0.4555, 0.0547, 0.6384], ["H", "2i", 0.4732, 0.8915, 0.8528], ["H", "2i", 0.4791, 0.5567, 0.78], ["O", "2i", 0.018, 0.762, 0.6009], ["O", "2i", 0.0413, 0.7603, 0.1153], ["O", "2i", 0.2105, 0.2137, 0.2333]], "relaxed_in": "r²SCAN+rVV10", "starting_structure": "a measured one from the Crystallography Open Database"}, "ground_state": {"method": "r²SCAN+rVV10", "program": "dft", "energy_above_hull_meV_per_atom": 144, "magnetic_order": "none"}, "notes_on_the_results": {"notes": ["Without the coupling, neither edge is a threefold level that lies clear of the other bands, so no split-off energy is given.", "The remaining notes are on the crystal's structure and ground state.", "Its volume ends 7% smaller and its cell's b ends 9% shorter than in the measured structure from which it began. The calculation leaves out thermal and zero-point expansion.", "Another structure of this formula, a measured one (COD 2022053) in space group C2/m, made of separate C₆H₈O₂ molecules, lies 11 meV per atom below the crystal."]}, "run_times": {"this_property": ["r²SCAN single point, 2 runs (48 atoms): 3 s (30 k-points) and 22 s (120 k-points) on 16 vCPUs.", "r²SCAN single point with band energies, 3 runs (48 atoms, 30 k-points): from 7 s (bands at 118 k-points) to 18 s (bands at 59 k-points) on 16 vCPUs, summing to 35 s.", "r²SCAN+SOC single point with band energies (48 atoms, 30 k-points, with a search for the band edges over many further k-points): 61 s on 16 vCPUs (Intel Xeon).", "Together these used 32 vCPU-minutes."]}}